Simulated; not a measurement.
{"formula": "BaPd(SO4)2", "space_group": "C2/m", "property": "point defect", "of": {"defect": "La on Ba's site"}, "method": {"name": "DD-RSH-CAM supercell at one k-point, with the atoms held where r²SCAN left them after a search in PBEsol, and corrected for its size", "program": "VASP 6.6.1, with our DFT code for the band gap and the permittivities, and pydefect 0.10.1 for the correction", "known_error": "Seventeen donors' levels were 0.19 eV from measured ones on average, but the six deeper than 0.1 eV were 0.4 off and the worst 1.7."}, "notes": ["Charges from +1 to −1 were calculated, in a supercell of 48 atoms whose images lie 9.6 Å apart. There, at one mean-value k-point, away from Γ, VASP relaxed eleven defect structures with PBEsol, and then, with r²SCAN, the best at each charge that the defect held. A relaxation stops, often at its first step in the second functional, once it is predicted to gain under 4 meV more in the first or 8 meV in the second, and that gain is counted. One that runs out of steps may have up to 50 meV left. The size correction (after Kumagai and Oba) uses a static permittivity of 4.9 to 8.3 by axis.", "The remaining notes are on the crystal's structure and ground state.", "In our tests on compounds of Rh, Ir, Pd, Pt or Au with oxygen or a halogen, the gap in r²SCAN was typically 30 to 50% narrower than HSE06's, which may itself be too wide."], "caution": "Some of these results are doubtful; see the notes after them.", "values": {"stable_charges": null, "transition_levels": null}, "structure": {"cell": {"a": 10.408, "b": 5.069, "c": 8.14, "beta": 118.7}, "sites": [["Ba", "2a", 0, 0, 0], ["Pd", "2c", 0, 0, 0.5], ["S", "4i", 0.406, 0, 0.232], ["O", "4i", 0.285, 0, 0.2724], ["O", "4i", 0.3637, 0, 0.0317], ["O", "8j", 0.0027, 0.2606, 0.314]], "relaxed_in": "r²SCAN", "starting_structure": "a calculated one from the Alexandria database"}, "ground_state": {"method": "r²SCAN", "program": "our DFT code", "energy_above_hull_meV_per_atom": 25, "magnetic_order": "none"}, "notes_on_the_results": {"notes": ["VASP then ran DD-RSH-CAM on three of the defect's structures and on the perfect cell, with the atoms held. Those are the states that were stable in r²SCAN or might become so, with any other spin that lay lowest in PBEsol but that neither of the two could hold, and the hybrid hasn't tested any other charge. The valence-band top is the perfect cell's highest level, moved by r²SCAN's step from its k-point to the true top, and the gap of 6.7 eV is DD-RSH-CAM's by our DFT code. DD-RSH-CAM's share of exact exchange falls from 100% at short range to 35% at long range, which is the inverse of the crystal's electronic permittivity, and is half way between at 0.4 Å. Where a band edge is made of d levels whose shell isn't full, DD-RSH-CAM's gap can be far too wide: by 1 to 3 eV in the monoxides from MnO to NiO (Liu et al., 2020, J. Phys.: Condens. Matter 32, 015502). In our tests it is 0.7 eV too wide in TiO₂, whose shell is empty, and in LiCoO₂, whose cobalt has no moment, it is 6.5 eV where HSE06 gives 4.2.", "Its levels in DD-RSH-CAM aren't settled, since not every run finished soundly.", "Counting from the valence-band top, the study from r²SCAN's energies, in HSE06's gap of 3.3 eV, has (+1/0) at 2.08 eV. That puts (+1/0) 1.24 eV below HSE06's conduction-band bottom.", "These further numbers aren't settled. By DD-RSH-CAM's own states, at +1 and 0, (+1/0) lies 3.13 eV below the conduction-band bottom."]}, "run_times": {"this_property": ["Our DFT code, r²SCAN DFPT permittivity and Born charges with their ground state (12 atoms, 100 k-points, further k-points of its own for the field's response): 21 s on 16 vCPUs (AMD EPYC).", "Our DFT code, RPA@r²SCAN dielectric matrix at one q-point with its ground state (12 atoms, 3 k-points, 786 empty bands, 150 eV screening cutoff): 16 s on 16 vCPUs (Intel Xeon).", "Our DFT code, DD-RSH-CAM single point (12 atoms, 60 k-points): 73 s on 16 vCPUs (Intel Xeon).", "Our DFT code, DD-RSH-CAM's screened stand-in single point with band energies (12 atoms, 60 k-points, bands at 2 k-points): 72 s on 16 vCPUs (Intel Xeon).", "Our DFT code, r²SCAN single point (12 atoms, 60 k-points): 12 s on 4 vCPUs (Intel Xeon).", "Our DFT code, HSE06 single point with band energies (12 atoms, 60 k-points, bands at 2 k-points): 52 s on 16 vCPUs (Intel Xeon).", "Our DFT code, r²SCAN single point with band energies (12 atoms, 100 k-points, bands at 4 k-points): 12 s on 4 vCPUs (Intel Xeon).", "Our DFT code, r²SCAN DFPT Γ-point phonons, permittivity and Born charges with their ground state (12 atoms, 100 k-points, further k-points of its own for the field's response): 56 s on 16 vCPUs (Intel Xeon).", "pydefect, finite-size charge corrections, 12 runs: 2 to 3 s each on 4 vCPUs (AMD EPYC), summing to 30 s.", "Its runs, timed or not, include those on the perfect crystal, and the semilocal search for the defect's structures."]}}